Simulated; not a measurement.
{"material": "amorphous Ge₃₇Sb₂₇S₃₆", "family": "infrared chalcogenide glasses", "design": {"base": "S", "second": "Sb", "second_percent": 27, "third": "Ge", "third_percent": 37, "fourth": null, "fourth_percent": 0}, "nominal_atomic_percent": {"Ge": 37.0, "S": 36.0, "Sb": 27.0}, "method": "One cell of this glass, which learned potentials quenched from the melt and DFT then relaxed. One cell's values scatter about the glass's. The melts were cooled under a load, which was chosen to bring six trial glasses near their measured densities. So fast a quench leaves more disorder than a real glass has, and the composition may really crystallise or unmix. VASP then calculated the cells in r²SCAN+rVV10 at one k-point, without spin. A cell counts as relaxed if no force is over 0.15 eV/Å. A learned potential proposes how the ions follow a strain or a field, and directions in which it slides are pinned. That can leave one cell's modulus a fifth too high. The moduli are Voigt's averages, an upper bound. Neighbours are counted within 0.4 Å of the sum of their covalent radii but not across four-membered rings, and their means are over the atoms. The mean bond length averages each kind of bond's median. The formation energy is from the elements' crystals and molecules, whose runs had their own cutoff and k-meshes, with no correction. The electrons' responses are plain r²SCAN's. The spectrum is of independent electrons on a finer mesh, with the empty bands raised by HSE06's shift. Tauc's line is fitted where α is 100,000 to 400,000 per cm. The index is at 1550 nm, from that spectrum alone. The index leaves out the defects' absorption, below the Tauc gap or under 0.25 eV in r²SCAN. A nearly gapless cell's index can be a fifth from the others'.", "check_against_measurements": {"summary": "Against measurements on chalcogenide films and glasses, this method's mean error, and its root-mean-square error in a change, were: density 3% low and 4% (32 cases, and 1 with no value); Young's modulus 14% low and 20% (32 cases); index 7% high and 11% (18 cases); dielectric constant κ 4% high and 24% (8 cases, and 2 with no value); Tauc gap 22% low and 29% (27 cases). Over amorphous materials of all sorts, they were 1% high and 2% for 50 bond lengths, and 1% high and 13% for 53 coordination numbers. Between like materials the Tauc gap did no better than predicting no change. There were too few cases to judge dielectric constant κ. No formation energy or thermal conductivity was compared.", "properties": {"density": {"bar": "met", "least_change_taken_as_resolved": "10%"}, "Young's modulus": {"bar": "missed, with an error in a change of 20%, against a bar of 13% and 44% for predicting no change", "least_change_taken_as_resolved": "22%"}, "refractive index": {"bar": "missed, with an error in a change of 11%, against a bar of 3.5% and 22% for predicting no change", "least_change_taken_as_resolved": "13%"}, "mean bond length": {"bar": "missed, with an error in a change of 2.7% among films, against a bar of 2% and 22% for predicting no change", "least_change_taken_as_resolved": "4%"}, "mean coordination number": {"bar": "missed, with an error in a change of 13% (15% among films), against a bar of 10% and 69% for predicting no change", "least_change_taken_as_resolved": "17%"}}, "failed": {"Tauc gap, between like materials": "an error in a change of 29%, against a bar of 9% and 24% for predicting no change"}}, "atoms_in_the_cell": {"Ge": 38, "S": 37, "Sb": 28}, "density_g_per_cm3": 4.526, "youngs_modulus_gpa": 38.216, "mean_coordination": 3.029, "mean_bond_length_angstrom": 2.508, "formation_energy_ev_per_atom": -0.069, "refractive_index": 3.854, "tauc_gap_ev": 0.882, "bulk_modulus_gpa": 27.776, "shear_modulus_gpa": 15.037, "electronic_dielectric_constant": 13.515, "hse06_gap_between_levels_at_gamma_ev": 0.93, "failures": [], "structure_from_the_learned_potential": {"cubic_cell_side_angstrom": 13.926, "positions_angstrom": {"Ge": [[13.889, 4.75, 7.723], [9.322, 12.747, 6.467], [10.901, 3.498, 0.265], [12.694, 7.66, 3.593], [2.142, 10.166, 8.951], [13.705, 0.871, 12.522], [13.714, 8.749, 5.624], [8.233, 6.91, 7.837], [5.735, 4.649, 8.869], [8.467, 3.077, 0.715], [1.304, 8.19, 7.541], [6.847, 3.323, 3.663], [5.913, 7.783, 5.552], [6.919, 9.796, 6.633], [5.638, 0.142, 1.07], [11.23, 6.934, 12.305], [4.64, 0.598, 9.629], [4.032, 7.376, 2.15], [11.341, 4.599, 7.144], [8.725, 0.206, 3.342], [0.941, 5.858, 12.615], [2.139, 11.558, 12.218], [2.748, 6.106, 5.347], [5.337, 3.82, 6.586], [5.507, 11.98, 2.411], [5.486, 11.303, 7.943], [0.478, 2.367, 8.552], [10.725, 10.115, 12.101], [6.895, 10.412, 11.206], [7.478, 3.258, 10.034], [6.217, 8.04, 3.119], [7.776, 13.672, 11.636], [3.933, 13.324, 11.802], [7.878, 0.739, 0.066], [3.016, 2.426, 8.916], [13.361, 12.787, 6.888], [9.165, 1.799, 8.939], [3.608, 8.528, 13.916]], "S": [[7.802, 6.461, 5.742], [9.154, 13.259, 1.334], [11.041, 5.398, 1.528], [4.568, 4.925, 4.739], [9.904, 5.64, 8.627], [3.636, 4.51, 9.61], [8.949, 2.466, 3.028], [10.823, 2.37, 7.52], [3.648, 0.424, 13.851], [8.437, 4.177, 11.828], [7.236, 2.853, 5.922], [6.401, 6.734, 9.168], [4.372, 9.954, 9.382], [3.717, 2.329, 6.739], [3.301, 7.278, 7.136], [0.241, 4.058, 11.466], [0.109, 6.735, 8.813], [5.83, 12.236, 12.438], [0.9, 5.395, 0.899], [10.693, 5.064, 5.074], [13.437, 7.482, 12.189], [1.415, 9.767, 11.055], [7.218, 12.227, 9.169], [2.57, 10.531, 0.258], [5.257, 1.43, 3.033], [10.448, 8.36, 10.692], [10.074, 1.002, 10.854], [10.428, 13.74, 4.753], [8.78, 11.306, 12.318], [1.798, 0.66, 4.75], [3.446, 10.724, 5.628], [2.257, 7.393, 3.587], [0.871, 4.872, 5.616], [6.106, 1.742, 11.089], [0.125, 12.487, 12.91], [8.124, 11.197, 5.263], [8.442, 9.121, 8.184]], "Sb": [[10.578, 8.552, 0.409], [12.454, 0.575, 10.106], [13.726, 11.274, 4.74], [12.687, 1.628, 0.993], [10.341, 8.723, 4.243], [12.601, 4.989, 3.407], [11.403, 8.835, 6.917], [1.986, 2.442, 12.332], [7.362, 0.286, 7.637], [5.209, 5.198, 12.585], [6.156, 9.168, 13.555], [7.33, 5.777, 1.952], [1.533, 12.73, 8.559], [1.21, 13.041, 2.96], [4.609, 4.888, 1.428], [7.551, 6.796, 13.178], [3.806, 12.96, 6.641], [11.532, 11.032, 2.95], [6.322, 13.467, 4.425], [10.967, 4.293, 11.604], [7.384, 10.16, 1.968], [3.184, 10.894, 3.165], [12.621, 11.614, 10.699], [3.191, 7.069, 11.719], [1.356, 3.006, 1.206], [13.634, 1.381, 5.986], [11.246, 11.535, 7.949], [13.191, 9.129, 1.448]]}}, "structure_relaxed_by_dft": {"cubic_cell_side_angstrom": 13.923, "positions_angstrom": {"Ge": [[13.896, 4.767, 7.797], [9.415, 12.772, 6.404], [10.791, 3.454, 0.203], [12.676, 7.621, 3.605], [2.213, 10.192, 8.916], [13.655, 0.842, 12.521], [13.687, 8.717, 5.657], [8.204, 6.918, 7.794], [5.711, 4.68, 8.86], [8.345, 3.091, 0.702], [1.276, 8.2, 7.581], [6.885, 3.35, 3.613], [5.848, 7.77, 5.561], [6.948, 9.798, 6.507], [5.652, 0.203, 1.092], [11.255, 6.941, 12.257], [4.555, 0.591, 9.64], [4.019, 7.41, 2.218], [11.337, 4.618, 7.187], [8.808, 0.221, 3.279], [0.952, 5.85, 12.621], [2.171, 11.553, 12.223], [2.713, 6.102, 5.391], [5.339, 3.812, 6.578], [5.554, 12.013, 2.376], [5.588, 11.306, 7.91], [0.461, 2.35, 8.625], [10.614, 10.111, 12.208], [6.813, 10.387, 11.158], [7.448, 3.276, 10.008], [6.191, 8.167, 3.13], [7.746, 13.679, 11.591], [3.904, 13.353, 11.823], [7.898, 0.75, 0.015], [2.985, 2.444, 8.913], [13.38, 12.768, 6.83], [9.181, 1.855, 8.948], [3.515, 8.473, 0.038]], "S": [[7.779, 6.421, 5.716], [9.199, 13.238, 1.289], [10.972, 5.32, 1.547], [4.548, 4.953, 4.764], [9.867, 5.649, 8.649], [3.606, 4.522, 9.614], [9.0, 2.468, 2.992], [10.779, 2.37, 7.459], [3.586, 0.367, 0.013], [8.441, 4.181, 11.799], [7.225, 2.84, 5.886], [6.4, 6.776, 9.17], [4.441, 9.955, 9.344], [3.686, 2.342, 6.733], [3.252, 7.241, 7.208], [0.254, 4.037, 11.499], [0.122, 6.752, 8.903], [5.826, 12.283, 12.383], [0.874, 5.397, 0.92], [10.714, 5.106, 5.092], [13.471, 7.491, 12.164], [1.481, 9.798, 11.02], [7.342, 12.183, 9.136], [2.548, 10.536, 0.269], [5.306, 1.432, 3.089], [10.483, 8.424, 10.688], [10.121, 1.134, 10.907], [10.523, 13.77, 4.705], [8.666, 11.219, 12.431], [1.843, 0.629, 4.751], [3.536, 10.693, 5.582], [2.206, 7.4, 3.635], [0.814, 4.905, 5.647], [6.091, 1.743, 11.097], [0.125, 12.473, 12.945], [8.241, 11.231, 5.182], [8.428, 9.141, 8.139]], "Sb": [[10.578, 8.45, 0.477], [12.385, 0.468, 10.128], [13.73, 11.22, 4.696], [12.611, 1.61, 0.968], [10.28, 8.69, 4.219], [12.581, 4.94, 3.406], [11.336, 8.819, 6.92], [1.974, 2.41, 12.415], [7.462, 0.262, 7.622], [5.19, 5.129, 12.647], [6.033, 9.171, 13.497], [7.338, 5.967, 1.974], [1.623, 12.742, 8.439], [1.259, 12.977, 2.948], [4.644, 4.908, 1.521], [7.495, 6.837, 13.117], [3.901, 12.953, 6.599], [11.541, 10.977, 2.897], [6.451, 13.448, 4.421], [10.964, 4.294, 11.552], [7.368, 10.184, 1.846], [3.266, 10.864, 3.158], [12.545, 11.568, 10.867], [3.22, 7.019, 11.738], [1.283, 2.999, 1.267], [13.695, 1.389, 5.967], [11.258, 11.536, 7.964], [13.221, 9.054, 1.431]]}}, "run_times": ["melt and quench on a learned NEP in LAMMPS, and an anneal on PET-MAD-S 1.6, 6 runs (97 to 103 atoms): 1,452 to 1,551 s each on 4 vCPUs (AMD EPYC).", "r²SCAN+rVV10 relaxation in VASP, 6 runs (97 to 103 atoms): 533 to 1,646 s each on 16 vCPUs (AMD EPYC, Intel Xeon).", "r²SCAN response to a field in VASP, 3 runs (97 to 103 atoms): 1,510 to 6,209 s each on 16 vCPUs (AMD EPYC, Intel Xeon).", "r²SCAN+rVV10 elastic constants in VASP, 6 runs (97 to 103 atoms): 759 to 1,721 s each on 16 vCPUs (AMD EPYC, Intel Xeon).", "HSE06 levels in VASP, 4 runs (97 to 103 atoms): 152 to 240 s each on 16 vCPUs (AMD EPYC, Intel Xeon).", "r²SCAN optical spectrum in VASP, 4 runs (97 to 103 atoms): 553 to 773 s each on 16 vCPUs (AMD EPYC).", "r²SCAN+rVV10 force constants in VASP, 2 runs (97 to 103 atoms): 364 to 569 s each on 16 vCPUs (AMD EPYC, Intel Xeon).", "r²SCAN response to a field in VASP, with no result: 98 s on 16 vCPUs (AMD EPYC)."]}